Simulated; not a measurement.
{"formula": "Cu2Mn3O8", "space_group": "C2/m", "property": "a calculation that gave no result", "of": {"calculation": "magnetocrystalline anisotropy", "settings": {"functional": "r2SCAN", "self-consistent": false}}, "method": {"name": "magnetocrystalline anisotropy, for the crystal as relaxed in r²SCAN+U (U = 1.7 eV on Mn)", "program": "dft"}, "notes": ["The remaining notes are on the crystal's structure and ground state.", "r²SCAN binds monovalent Cu in oxides too weakly against divalent Cu and the metal, by about 0.1 eV for each Cu atom in our test against measurement. So it makes Cu₂O unstable against CuO and Cu, though the real one is stable.", "r²SCAN+U can choose the wrong magnetic order, or give one to a crystal that really has none."], "caution": "The crystal's structure or ground state is in some doubt; see the notes after the results.", "structure": {"cell": {"a": 9.599, "b": 5.636, "c": 4.934, "beta": 100.83}, "sites": [["Cu", "4i", 0.2825, 0, 0.9331], ["Mn", "2a", 0, 0, 0], ["Mn", "4h", 0, 0.258, 0.5], ["O", "4i", 0.1006, 0, 0.362], ["O", "4i", 0.3973, 0, 0.6155], ["O", "8j", 0.1193, 0.2283, 0.8639]], "relaxed_in": "r²SCAN+U (U = 1.7 eV on Mn)", "starting_structure": "a measured one from the Crystallography Open Database"}, "ground_state": {"method": "r²SCAN+U", "program": "dft", "energy_above_hull_meV_per_atom": 12, "magnetic_order": "antiferromagnetic", "kind_of_order_is_decided_in_this_method": false}, "notes_on_the_results": {"notes": ["The anisotropy is not settled, since the spins' response to spin–orbit coupling comes out unstable. An unstable response may be the method's fault, or the calculated collinear order may be no minimum.", "The remaining notes are on the crystal's structure and ground state.", "The magnetic order is undecided, since the states that were compared may fill their orbitals differently.", "The crystal has moments on Cu, which has no U, and in our tests on such compounds the gap in r²SCAN+U was typically a third of HSE06's."]}, "run_times": {"this_calculation": ["r²SCAN single point with force-theorem magnetic anisotropy, stopped by an error, 3 runs (26 atoms, 75 k-points, spin-polarised): 38 to 81 s each on 16 vCPUs (AMD EPYC), summing to 2.7 min."]}}